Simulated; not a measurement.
{"material": "Rh₂Si on AlP(110)", "family": "semiconductors under one contact", "design": {"semiconductor": "AlP", "face": "(110)", "contact": "Rh2Si"}, "name": "Rh₂Si on AlP(110)", "semiconductor": "AlP", "semiconductor_face": "(110)", "contact": "Rh2Si", "contact_structure": "Co₂Si type", "contact_space_group": "Pnma", "spin": "none, so any magnetic order is left out", "terminating_element": null, "segregated_element": null, "method": "Periodic cells of alternating semiconductor and contact, each with two interfaces and its own orientation of the contact, which takes the strain. The learned potential PET-MAD chose each cell's endings and arrangement. Our DFT code then relaxed all but the semiconductor's middle in r²SCAN (PAW, 480 eV). A barrier joins r²SCAN's Fermi level to the bulk's HSE06 band edges through the electrostatic potential in that middle, with spin–orbit coupling in the valence edge. It and the interface energy are means of the cell's two interfaces. The interface energy is against the bulk semiconductor and the strained contact, whose strain energy is the learned potential's, at the chemical potentials given, which are in the middle of any range that is left free, and against the pure element for any added atoms. That with no reservoir has each cell at the potentials that favour it least, of those that the two crystals allow. A relaxation has settled once its forces are under 0.12 eV/Å and the next step promises under 0.03 eV, or once they are under 0.35 eV/Å and two steps have gained under 0.03 eV.", "check_against_measurements": {"summary": "The calculated electron barriers were compared with 84 published values, for cleanly laid metals and a few silicides on 16 semiconductors, and their difference between two semiconductors under one contact was 0.42 eV off (root mean square), or 0.38 eV without two partly finished cases. Diamond, SiC, GaN and ZnO were then set aside, as their barriers had been 0.6 to 1.2 eV off in separate checks of changing the contact, and on the other eleven it was 0.30 eV off, against 0.58 eV for predicting none, with barriers that were 0.16 eV too low on average, and nearly 0.4 eV on ZnS, ZnTe and CdTe. The difference between two contacts on one III–V crystal was worse than predicting none, and so was that between two nitrides or other such compounds on Si or Ge. On Ge, counting a later comparison, six of the seven contacts that were calculated under 0.35 eV measure 0.49 to 0.60. The ordered alloys, InAs, GaSb, AlSb, AlP, BP, BAs, BeTe, CdSe, the polar faces of CdS, compound contacts on any of these but Si and Ge, hole barriers, interface energies and the effect of changing the face are unchecked.", "properties": {"electron barrier": {"bar": "missed, with an error in a change of 0.42 eV, against a bar of 0.40 and 1.50 for predicting no change, once two partly finished cases are counted", "least_change_taken_as_resolved": "0.45 eV"}}, "failed": {"a barrier's change between two contacts on one III–V crystal": "an error in a change of 0.22 eV, against a bar of 0.40 and 0.17 for predicting no change", "a barrier's change between two nitrides or other such compounds on Si or Ge": "an error in a change of 0.36 eV, against a bar of 0.40 and 0.26 for predicting no change"}}, "notes": ["every interface is clean and at 0 K; the search lets the outer 3 to 4 Å of each crystal mix, which for a reactive metal can take up most or all of the contact, as that may be only 11 Å thick", "the search is short and can miss the lowest arrangement, and the barriers have no image lowering or band bending", "the k-mesh is shifted to leave out the zone's centre, so states at a band's very edge aren't sampled; a negative barrier means that the Fermi level lies in the band, and its size is rough", "VASP supplied the band edges' small steps from the k-mesh to the true extrema, and the spin–orbit shift"], "electron_barrier_eV": 0.77, "hole_barrier_eV": 1.48, "hse06_band_gap_eV": 2.26, "interface_energy_J_per_m2": 0.69, "interface_energy_with_no_reservoir_J_per_m2": 0.78, "values_are": "means over the cells", "cells_without_a_result": 0, "barrier_standard_error_eV": 0.11, "barrier_standard_error_is": "from these cells' scatter", "chemical_potentials_against_the_elements_eV": {"Al": -0.75, "P": -0.75, "Rh": -0.56, "Si": -1.12}, "cells": [{"contact_face": "(001)", "contact_strains_percent": [0.3, -1.4], "area_angstrom2": 42.3, "formula": "Al28P28Rh32Si16", "electron_barrier_eV": 0.66, "hole_barrier_eV": 1.59, "interface_energy_J_per_m2": 0.52, "k_mesh": [4, 4, 1], "largest_force_eV_per_angstrom": 0.072, "relaxation_settled": true, "thickest_mixed_layer_angstrom": 0.0, "contact_atoms": 48, "contact_atoms_over_3.6_angstrom_from_the_semiconductors": 28, "structure_from_the_learned_potential": {"lattice_angstrom": [[3.869, 5.472, 0.0], [-3.869, 5.472, 0.0], [-1.962, -0.023, 41.45]], "species": ["Rh", "Rh", "Si", "Si", "Rh", "Rh", "Si", "Si", "Rh", "Rh", "Rh", "Rh", "Al", "Al", "P", "P", "P", "P", "Al", "Al", "Al", "Al", "P", "P", "Al", "P", "Al", "P", "Al", "P", "Al", "P", "Al", "P", "Al", "P", "Al", "P", "Al", "P", "Al", "P", "Al", "P", "Al", "P", "Al", "P", "Al", "P", "Al", "P", "P", "P", "Al", "Al", "Al", "Al", "P", "P", "Al", "Al", "P", "P", "P", "P", "Al", "Al", "Rh", "Rh", "Rh", "Rh", "Si", "Si", "Rh", "Rh", "Si", "Si", "Rh", "Rh", "Rh", "Rh", "Si", "Si", "Rh", "Rh", "Rh", "Rh", "Si", "Si", "Rh", "Rh", "Rh", "Rh", "Si", "Si", "Rh", "Rh", "Rh", "Rh", "Si", "Si", "Rh", "Rh"], "cartesian_positions_angstrom": [[0.009, 4.877, -15.552], [0.008, 10.349, -15.552], [1.944, 3.524, -15.107], [-1.926, 3.526, -15.106], [-1.925, 6.737, -14.727], [1.944, 6.739, -14.727], [0.01, 0.489, -13.453], [0.009, 5.96, -13.453], [0.01, 2.775, -13.375], [0.009, 8.247, -13.374], [1.946, 4.649, -12.89], [-1.923, 4.648, -12.887], [1.944, 7.428, -12.061], [-1.925, 7.425, -12.061], [0.012, 4.332, -11.631], [0.01, 9.804, -11.631], [1.943, 6.863, -9.735], [-1.926, 6.863, -9.734], [0.008, 5.493, -9.569], [0.008, 10.965, -9.569], [-1.929, 8.217, -7.768], [1.94, 8.217, -7.768], [0.006, 4.096, -7.698], [0.006, 9.568, -7.698], [-3.866, 5.483, -5.778], [-1.931, 6.845, -5.828], [0.003, 5.483, -5.778], [1.938, 6.846, -5.828], [1.935, 2.736, -3.869], [0.0, 9.576, -3.869], [1.935, 8.208, -3.869], [0.0, 4.104, -3.869], [-3.869, 5.472, -1.935], [-1.935, 6.84, -1.935], [0.0, 5.472, -1.935], [1.935, 6.84, -1.935], [1.935, 2.736, 0.0], [0.0, 9.576, 0.0], [-1.935, 2.736, 0.0], [0.0, 4.104, 0.0], [-3.869, 5.472, 1.935], [-1.935, 6.84, 1.935], [0.0, 5.472, 1.935], [1.935, 6.84, 1.935], [-1.935, 8.208, 3.869], [0.0, 9.576, 3.869], [-1.935, 2.736, 3.869], [0.0, 4.104, 3.869], [-3.873, 5.464, 5.81], [-1.938, 6.829, 5.795], [-0.004, 5.464, 5.81], [1.932, 6.829, 5.795], [-0.006, 4.095, 7.761], [-0.006, 9.567, 7.761], [-1.941, 8.202, 7.71], [1.928, 8.202, 7.709], [-0.01, 5.463, 9.703], [-0.01, 10.935, 9.703], [1.926, 6.813, 9.628], [-1.944, 6.813, 9.628], [1.924, 8.205, 11.505], [-1.945, 8.204, 11.505], [-0.01, 4.102, 11.665], [-0.01, 9.574, 11.665], [1.92, 7.047, 13.567], [-1.949, 7.047, 13.567], [-0.011, 10.141, 13.992], [-0.011, 4.668, 13.992], [-0.013, 7.359, 14.829], [-0.013, 1.887, 14.83], [-1.947, 5.487, 15.31], [1.922, 5.487, 15.31], [1.92, 3.199, 15.39], [-1.95, 3.199, 15.39], [-0.014, 9.449, 16.663], [-0.014, 3.977, 16.663], [-0.012, 6.237, 17.042], [-0.012, 0.765, 17.042], [-1.948, 7.591, 17.492], [1.922, 7.591, 17.492], [1.918, 4.943, 18.404], [-1.951, 4.943, 18.404], [-0.017, 9.043, 19.054], [-0.017, 3.571, 19.054], [-0.016, 6.689, 19.353], [-0.016, 1.217, 19.353], [-1.952, 2.926, 20.352], [1.917, 2.926, 20.352], [1.919, 6.031, 20.645], [-1.95, 6.031, 20.645], [-0.016, 10.126, 21.277], [-0.016, 4.654, 21.277], [-0.017, 7.391, 22.11], [-0.017, 1.919, 22.109], [-1.953, 3.296, 22.741], [1.916, 3.296, 22.741], [1.917, 5.662, 23.033], [-1.952, 5.662, 23.033], [-0.019, 9.427, 24.034], [-0.019, 3.954, 24.033], [-0.018, 6.309, 24.332], [-0.018, 0.838, 24.331], [1.914, 7.678, 24.979], [-1.955, 7.678, 24.979]]}, "structure_relaxed_in_r2scan": {"lattice_angstrom": [[3.869, 5.472, 0.0], [-3.869, 5.472, 0.0], [-1.954, -0.027, 41.508]], "species": ["Rh", "Rh", "Si", "Si", "Rh", "Rh", "Si", "Si", "Rh", "Rh", "Rh", "Rh", "Al", "Al", "P", "P", "P", "P", "Al", "Al", "Al", "Al", "P", "P", "Al", "P", "Al", "P", "Al", "P", "Al", "P", "Al", "P", "Al", "P", "Al", "P", "Al", "P", "Al", "P", "Al", "P", "Al", "P", "Al", "P", "Al", "P", "Al", "P", "P", "P", "Al", "Al", "Al", "Al", "P", "P", "Al", "Al", "P", "P", "P", "P", "Al", "Al", "Rh", "Rh", "Rh", "Rh", "Si", "Si", "Rh", "Rh", "Si", "Si", "Rh", "Rh", "Rh", "Rh", "Si", "Si", "Rh", "Rh", "Rh", "Rh", "Si", "Si", "Rh", "Rh", "Rh", "Rh", "Si", "Si", "Rh", "Rh", "Rh", "Rh", "Si", "Si", "Rh", "Rh"], "cartesian_positions_angstrom": [[0.006, 4.899, -15.611], [0.007, 10.371, -15.611], [1.941, 3.515, -15.12], [-1.928, 3.515, -15.12], [-1.928, 6.695, -14.733], [1.941, 6.694, -14.733], [0.006, 0.472, -13.494], [0.006, 5.944, -13.494], [0.006, 2.795, -13.423], [0.006, 8.266, -13.423], [1.941, 4.614, -12.849], [-1.928, 4.614, -12.85], [1.941, 7.389, -12.106], [-1.928, 7.389, -12.106], [0.006, 4.316, -11.637], [0.007, 9.788, -11.637], [1.939, 6.862, -9.741], [-1.93, 6.862, -9.741], [0.004, 5.489, -9.572], [0.004, 10.961, -9.572], [-1.932, 8.22, -7.785], [1.937, 8.22, -7.785], [0.003, 4.098, -7.694], [0.003, 9.569, -7.694], [-3.868, 5.486, -5.786], [-1.933, 6.854, -5.828], [0.002, 5.486, -5.786], [1.936, 6.854, -5.828], [1.935, 2.736, -3.869], [0.0, 9.576, -3.869], [1.935, 8.208, -3.869], [0.0, 4.104, -3.869], [-3.869, 5.472, -1.935], [-1.935, 6.84, -1.935], [0.0, 5.472, -1.935], [1.935, 6.84, -1.935], [1.935, 2.736, 0.0], [0.0, 9.576, 0.0], [-1.935, 2.736, 0.0], [0.0, 4.104, 0.0], [-3.869, 5.472, 1.935], [-1.935, 6.84, 1.935], [0.0, 5.472, 1.935], [1.935, 6.84, 1.935], [-1.935, 8.208, 3.869], [0.0, 9.576, 3.869], [-1.935, 2.736, 3.869], [0.0, 4.104, 3.869], [-3.872, 5.466, 5.815], [-1.937, 6.834, 5.792], [-0.002, 5.466, 5.815], [1.932, 6.834, 5.792], [-0.004, 4.105, 7.763], [-0.004, 9.577, 7.763], [-1.939, 8.208, 7.713], [1.931, 8.208, 7.713], [-0.006, 5.472, 9.717], [-0.006, 10.943, 9.717], [1.929, 6.82, 9.621], [-1.94, 6.82, 9.621], [1.927, 8.209, 11.5], [-1.942, 8.209, 11.5], [-0.008, 4.11, 11.668], [-0.008, 9.582, 11.668], [1.924, 7.028, 13.562], [-1.946, 7.028, 13.562], [-0.011, 10.105, 14.033], [-0.011, 4.633, 14.033], [-0.011, 7.327, 14.774], [-0.011, 1.855, 14.773], [-1.946, 5.507, 15.348], [1.924, 5.507, 15.348], [1.923, 3.184, 15.418], [-1.946, 3.184, 15.418], [-0.011, 9.406, 16.656], [-0.012, 3.934, 16.656], [-0.012, 6.226, 17.043], [-0.012, 0.754, 17.043], [-1.946, 7.61, 17.534], [1.923, 7.61, 17.534], [1.923, 4.945, 18.356], [-1.946, 4.945, 18.356], [-0.012, 9.066, 19.098], [-0.012, 3.594, 19.098], [-0.012, 6.672, 19.353], [-0.012, 1.2, 19.353], [-1.947, 2.955, 20.351], [1.922, 2.955, 20.351], [1.922, 6.039, 20.659], [-1.947, 6.039, 20.659], [-0.012, 10.142, 21.322], [-0.012, 4.67, 21.322], [-0.012, 7.406, 22.108], [-0.012, 1.934, 22.108], [-1.947, 3.303, 22.77], [1.922, 3.303, 22.77], [1.922, 5.69, 23.078], [-1.947, 5.69, 23.078], [-0.013, 9.407, 24.077], [-0.013, 3.935, 24.077], [-0.013, 6.329, 24.332], [-0.013, 0.858, 24.332], [1.922, 7.679, 25.074], [-1.947, 7.679, 25.074]]}}, {"contact_face": "(001)", "contact_strains_percent": [0.3, -1.4], "area_angstrom2": 63.5, "formula": "Al39P38Rh61Si30", "electron_barrier_eV": 0.88, "hole_barrier_eV": 1.38, "interface_energy_J_per_m2": 0.87, "rough_electron_barriers_at_the_semiconductors_upper_and_lower_faces_from_the_field_in_its_middle_eV": [1.0, 0.77], "k_mesh": [4, 4, 1], "largest_force_eV_per_angstrom": 0.083, "relaxation_settled": true, "thickest_mixed_layer_angstrom": 0.7, "contact_atoms": 91, "contact_atoms_over_3.6_angstrom_from_the_semiconductors": 62, "structure_from_the_learned_potential": {"lattice_angstrom": [[3.869, 5.472, 0.0], [-7.738, 5.472, 0.0], [-1.367, 1.514, 43.376]], "species": ["Rh", "Rh", "Rh", "Si", "Si", "Si", "Rh", "Rh", "Rh", "Si", "Si", "Rh", "Si", "Rh", "Rh", "Rh", "Rh", "Rh", "Al", "P", "Al", "Al", "Rh", "P", "P", "P", "Al", "P", "Al", "Al", "P", "Al", "Al", "P", "Al", "P", "P", "Al", "P", "Al", "P", "Al", "P", "Al", "P", "Al", "P", "Al", "P", "Al", "P", "Al", "P", "Al", "P", "Al", "P", "Al", "P", "Al", "P", "Al", "P", "Al", "P", "Al", "P", "Al", "P", "Al", "P", "Al", "P", "Al", "P", "Al", "P", "Al", "P", "P", "Al", "P", "Al", "P", "Al", "P", "Al", "Al", "P", "P", "Al", "Al", "P", "P", "Al", "Al", "Rh", "Rh", "Rh", "Rh", "Si", "Si", "Si", "Rh", "Rh", "Rh", "Rh", "Rh", "Si", "Si", "Si", "Rh", "Rh", "Rh", "Rh", "Rh", "Rh", "Si", "Si", "Si", "Rh", "Rh", "Rh", "Rh", "Rh", "Rh", "Si", "Si", "Si", "Rh", "Rh", "Rh", "Rh", "Rh", "Rh", "Si", "Si", "Si", "Rh", "Rh", "Rh", "Rh", "Rh", "Rh", "Si", "Si", "Si", "Rh", "Rh", "Rh", "Rh", "Rh", "Rh", "Si", "Si", "Si", "Rh", "Rh", "Rh", "Rh", "Rh", "Rh", "Si", "Si", "Si", "Rh", "Rh", "Rh"], "cartesian_positions_angstrom": [[-2.59, 6.22, -15.982], [-3.912, 9.931, -15.839], [-1.333, 2.448, -15.811], [1.8, 5.689, -15.335], [-4.385, 7.678, -15.293], [-3.166, 3.9, -15.275], [-0.384, 4.928, -15.043], [-1.475, 8.591, -15.003], [-6.546, 6.98, -14.966], [-6.488, 4.876, -13.966], [-1.902, 6.537, -13.765], [-4.285, 5.64, -13.759], [-0.364, 2.839, -13.706], [0.395, 7.08, -13.495], [1.637, 3.898, -13.43], [3.106, 6.086, -13.238], [-3.475, 8.287, -13.069], [-2.079, 4.232, -12.991], [-5.655, 7.289, -12.252], [0.002, 5.102, -12.208], [-1.414, 8.004, -11.685], [-1.973, 2.143, -11.676], [-6.265, 5.006, -11.647], [-4.636, 9.766, -11.635], [-3.872, 4.429, -11.578], [-5.833, 6.812, -9.831], [0.057, 5.501, -9.773], [-1.833, 6.884, -9.647], [-3.807, 5.604, -9.58], [-3.927, 10.873, -9.591], [1.967, 6.867, -9.504], [-5.845, 8.151, -7.795], [-1.88, 8.231, -7.722], [0.023, 4.11, -7.821], [-1.937, 2.815, -7.654], [-3.858, 4.169, -7.702], [-3.885, 9.488, -7.715], [-3.865, 5.504, -5.768], [-1.911, 6.843, -5.804], [-7.75, 5.447, -5.803], [-5.826, 6.829, -5.828], [0.018, 5.465, -5.825], [-1.925, 1.369, -5.792], [-1.935, 8.208, -3.869], [-3.869, 4.104, -3.869], [1.935, 2.736, -3.869], [-3.869, 9.576, -3.869], [-1.935, 2.736, -3.869], [0.0, 4.104, -3.869], [-3.869, 5.472, -1.935], [-1.935, 6.84, -1.935], [-7.738, 5.472, -1.935], [-5.804, 6.84, -1.935], [0.0, 5.472, -1.935], [-1.935, 1.368, -1.935], [-1.935, 8.208, 0.0], [-3.869, 4.104, 0.0], [-5.804, 8.208, 0.0], [-3.869, 9.576, 0.0], [-1.935, 2.736, 0.0], [0.0, 4.104, 0.0], [-3.869, 5.472, 1.935], [-1.935, 6.84, 1.935], [-7.738, 5.472, 1.935], [-5.804, 6.84, 1.935], [0.0, 5.472, 1.935], [-1.935, 1.368, 1.935], [-1.935, 8.208, 3.869], [-3.869, 4.104, 3.869], [-5.804, 8.208, 3.869], [-3.869, 9.576, 3.869], [-1.935, 2.736, 3.869], [0.0, 4.104, 3.869], [-3.861, 5.485, 5.846], [-1.903, 6.838, 5.806], [-7.762, 5.472, 5.778], [-5.827, 6.832, 5.844], [0.006, 5.446, 5.817], [-1.952, 1.362, 5.75], [-3.898, 9.465, 7.62], [-1.983, 2.789, 7.615], [-0.018, 4.079, 7.796], [-1.879, 8.266, 7.702], [-3.839, 4.203, 7.854], [-5.833, 8.124, 7.852], [1.938, 6.694, 9.345], [-3.861, 10.828, 9.48], [-0.156, 5.61, 9.618], [-1.976, 7.112, 9.718], [-5.787, 6.678, 9.816], [-3.692, 5.376, 10.055], [-1.703, 2.305, 11.318], [-4.13, 9.883, 11.648], [-0.909, 4.807, 11.751], [-1.412, 8.318, 11.8], [-6.519, 6.955, 12.074], [-3.06, 4.105, 12.191], [-3.839, 7.818, 12.646], [2.63, 6.043, 12.991], [-0.276, 3.152, 13.188], [0.592, 7.279, 13.358], [-4.399, 5.582, 13.372], [1.989, 3.749, 13.38], [-1.596, 6.303, 13.404], [-2.715, 10.233, 13.418], [-4.503, 3.407, 14.544], [-5.774, 7.148, 14.587], [0.644, 5.26, 14.7], [-2.843, 8.12, 14.896], [-1.519, 4.473, 15.043], [-0.139, 0.857, 15.068], [-2.1, 2.217, 15.431], [-3.464, 5.838, 15.538], [-4.744, 9.522, 15.541], [-6.078, 4.939, 16.329], [0.368, 3.087, 16.39], [-0.951, 6.774, 16.35], [-4.143, 3.559, 16.983], [-5.436, 7.212, 17.041], [1.01, 5.389, 17.043], [-3.216, 8.01, 17.293], [-0.627, 0.698, 17.361], [-1.918, 4.337, 17.344], [-4.188, 5.594, 18.325], [2.263, 3.778, 18.347], [0.96, 7.423, 18.31], [-3.229, 10.033, 18.602], [-0.666, 2.737, 18.628], [-1.948, 6.398, 18.59], [-1.3, 8.673, 19.238], [-6.444, 6.848, 19.27], [-0.007, 5.029, 19.26], [-3.882, 7.754, 20.072], [2.559, 5.943, 20.094], [-2.599, 4.1, 20.091], [-4.535, 5.475, 20.719], [1.922, 3.653, 20.727], [0.613, 7.296, 20.706], [-2.897, 10.157, 20.988], [-0.304, 2.866, 20.995], [-1.612, 6.508, 20.98], [-4.513, 3.43, 22.026], [-5.781, 7.085, 22.046], [0.648, 5.259, 22.03], [-2.874, 8.111, 22.296], [-0.27, 0.828, 22.314], [-1.574, 4.472, 22.311], [-3.513, 5.826, 22.945], [-4.805, 9.498, 22.942], [-2.221, 2.188, 22.931], [-6.098, 4.914, 23.766], [0.35, 3.105, 23.774], [-0.95, 6.746, 23.761], [-4.152, 3.546, 24.405], [-5.467, 7.198, 24.449], [1.012, 5.395, 24.399], [-3.236, 7.99, 24.689], [-0.616, 0.71, 24.702], [-1.921, 4.334, 24.703], [-4.204, 5.557, 25.727], [2.248, 3.804, 25.706], [0.988, 7.426, 25.684], [-3.227, 10.04, 25.984], [-0.651, 2.755, 26.018], [-1.974, 6.372, 25.954], [-1.301, 8.619, 26.65], [-6.474, 6.851, 26.683], [-0.026, 5.072, 26.629]]}, "structure_relaxed_in_r2scan": {"lattice_angstrom": [[3.869, 5.472, 0.0], [-7.738, 5.472, 0.0], [-1.333, 1.521, 43.417]], "species": ["Rh", "Rh", "Rh", "Si", "Si", "Si", "Rh", "Rh", "Rh", "Si", "Si", "Rh", "Si", "Rh", "Rh", "Rh", "Rh", "Rh", "Al", "P", "Al", "Al", "Rh", "P", "P", "P", "Al", "P", "Al", "Al", "P", "Al", "Al", "P", "Al", "P", "P", "Al", "P", "Al", "P", "Al", "P", "Al", "P", "Al", "P", "Al", "P", "Al", "P", "Al", "P", "Al", "P", "Al", "P", "Al", "P", "Al", "P", "Al", "P", "Al", "P", "Al", "P", "Al", "P", "Al", "P", "Al", "P", "Al", "P", "Al", "P", "Al", "P", "P", "Al", "P", "Al", "P", "Al", "P", "Al", "Al", "P", "P", "Al", "Al", "P", "P", "Al", "Al", "Rh", "Rh", "Rh", "Rh", "Si", "Si", "Si", "Rh", "Rh", "Rh", "Rh", "Rh", "Si", "Si", "Si", "Rh", "Rh", "Rh", "Rh", "Rh", "Rh", "Si", "Si", "Si", "Rh", "Rh", "Rh", "Rh", "Rh", "Rh", "Si", "Si", "Si", "Rh", "Rh", "Rh", "Rh", "Rh", "Rh", "Si", "Si", "Si", "Rh", "Rh", "Rh", "Rh", "Rh", "Rh", "Si", "Si", "Si", "Rh", "Rh", "Rh", "Rh", "Rh", "Rh", "Si", "Si", "Si", "Rh", "Rh", "Rh", "Rh", "Rh", "Rh", "Si", "Si", "Si", "Rh", "Rh", "Rh"], "cartesian_positions_angstrom": [[-2.596, 6.231, -15.976], [-3.957, 9.935, -15.803], [-1.332, 2.454, -15.857], [1.77, 5.715, -15.351], [-4.421, 7.666, -15.298], [-3.184, 3.887, -15.279], [-0.424, 4.894, -15.052], [-1.508, 8.598, -15.006], [-6.591, 6.961, -14.965], [-6.512, 4.875, -13.94], [-1.912, 6.552, -13.754], [-4.304, 5.645, -13.802], [-0.402, 2.836, -13.715], [0.388, 7.042, -13.523], [1.636, 3.897, -13.48], [3.104, 6.085, -13.197], [-3.481, 8.288, -13.043], [-2.104, 4.254, -12.994], [-5.69, 7.273, -12.283], [0.002, 5.081, -12.209], [-1.404, 8.024, -11.664], [-2.03, 2.17, -11.674], [-6.273, 4.992, -11.611], [-4.669, 9.725, -11.598], [-3.872, 4.454, -11.548], [-5.813, 6.802, -9.851], [0.1, 5.493, -9.753], [-1.781, 6.879, -9.625], [-3.767, 5.631, -9.571], [-3.936, 10.857, -9.616], [1.986, 6.882, -9.505], [-5.836, 8.133, -7.821], [-1.861, 8.242, -7.722], [0.047, 4.108, -7.81], [-1.926, 2.829, -7.662], [-3.843, 4.185, -7.7], [-3.879, 9.482, -7.722], [-3.86, 5.512, -5.77], [-1.903, 6.849, -5.803], [-7.745, 5.444, -5.816], [-5.822, 6.832, -5.831], [0.027, 5.467, -5.83], [-1.917, 1.376, -5.797], [-1.935, 8.208, -3.869], [-3.869, 4.104, -3.869], [1.935, 2.736, -3.869], [-3.869, 9.576, -3.869], [-1.935, 2.736, -3.869], [0.0, 4.104, -3.869], [-3.869, 5.472, -1.935], [-1.935, 6.84, -1.935], [-7.738, 5.472, -1.935], [-5.804, 6.84, -1.935], [0.0, 5.472, -1.935], [-1.935, 1.368, -1.935], [-1.935, 8.208, 0.0], [-3.869, 4.104, 0.0], [-5.804, 8.208, 0.0], [-3.869, 9.576, 0.0], [-1.935, 2.736, 0.0], [0.0, 4.104, 0.0], [-3.869, 5.472, 1.935], [-1.935, 6.84, 1.935], [-7.738, 5.472, 1.935], [-5.804, 6.84, 1.935], [0.0, 5.472, 1.935], [-1.935, 1.368, 1.935], [-1.935, 8.208, 3.869], [-3.869, 4.104, 3.869], [-5.804, 8.208, 3.869], [-3.869, 9.576, 3.869], [-1.935, 2.736, 3.869], [0.0, 4.104, 3.869], [-3.868, 5.487, 5.843], [-1.908, 6.836, 5.8], [-7.759, 5.47, 5.781], [-5.829, 6.835, 5.838], [0.004, 5.447, 5.819], [-1.949, 1.36, 5.752], [-3.9, 9.447, 7.604], [-1.985, 2.797, 7.609], [-0.019, 4.085, 7.79], [-1.872, 8.258, 7.699], [-3.845, 4.21, 7.839], [-5.845, 8.116, 7.854], [1.946, 6.697, 9.331], [-3.866, 10.819, 9.45], [-0.143, 5.621, 9.609], [-1.975, 7.108, 9.718], [-5.804, 6.664, 9.806], [-3.7, 5.374, 10.033], [-1.688, 2.33, 11.299], [-4.155, 9.862, 11.621], [-0.892, 4.81, 11.744], [-1.417, 8.321, 11.802], [-6.501, 6.97, 12.084], [-3.048, 4.133, 12.158], [-3.825, 7.802, 12.669], [2.661, 6.072, 12.934], [-0.273, 3.176, 13.226], [0.614, 7.28, 13.341], [-4.387, 5.577, 13.388], [2.011, 3.771, 13.356], [-1.568, 6.3, 13.423], [-2.723, 10.225, 13.396], [-4.474, 3.424, 14.51], [-5.769, 7.161, 14.573], [0.703, 5.275, 14.69], [-2.812, 8.117, 14.9], [-1.471, 4.491, 15.072], [-0.143, 0.856, 15.049], [-2.111, 2.228, 15.429], [-3.466, 5.83, 15.537], [-4.752, 9.494, 15.549], [-6.079, 4.95, 16.267], [0.374, 3.09, 16.361], [-0.941, 6.783, 16.317], [-4.152, 3.558, 16.981], [-5.428, 7.209, 17.037], [1.003, 5.382, 17.051], [-3.183, 8.022, 17.284], [-0.613, 0.702, 17.344], [-1.903, 4.352, 17.35], [-4.21, 5.579, 18.308], [2.254, 3.763, 18.331], [0.935, 7.411, 18.296], [-3.224, 10.038, 18.6], [-0.671, 2.73, 18.629], [-1.956, 6.398, 18.603], [-1.311, 8.664, 19.276], [-6.457, 6.841, 19.29], [-0.016, 5.019, 19.29], [-3.886, 7.754, 20.058], [2.563, 5.938, 20.072], [-2.601, 4.097, 20.074], [-4.53, 5.478, 20.722], [1.922, 3.655, 20.727], [0.62, 7.299, 20.706], [-2.91, 10.149, 21.02], [-0.327, 2.855, 21.023], [-1.632, 6.5, 21.012], [-4.49, 3.44, 22.03], [-5.771, 7.093, 22.037], [0.667, 5.271, 22.024], [-2.878, 8.109, 22.313], [-0.284, 0.822, 22.337], [-1.584, 4.466, 22.33], [-3.522, 5.832, 22.989], [-4.808, 9.496, 22.984], [-2.228, 2.181, 22.985], [-6.091, 4.919, 23.758], [0.35, 3.11, 23.76], [-0.944, 6.742, 23.754], [-4.164, 3.545, 24.434], [-5.474, 7.2, 24.459], [1.022, 5.394, 24.416], [-3.222, 7.999, 24.72], [-0.589, 0.715, 24.754], [-1.917, 4.344, 24.726], [-4.24, 5.568, 25.758], [2.231, 3.781, 25.74], [0.976, 7.415, 25.707], [-3.224, 10.036, 26.02], [-0.643, 2.757, 26.029], [-1.979, 6.372, 25.975], [-1.299, 8.608, 26.709], [-6.48, 6.854, 26.743], [-0.04, 5.062, 26.673]]}}], "notes_on_the_results": {"notes": ["the search could add or remove atoms at the chemical potentials given, as if from a reservoir, and the interface energy includes what that gained; had the two crystals been their only source, with pure elements left over, the same cells would give 0.78 J/m², or less if those elements reacted in turn"]}, "run_times": ["structure search with the learned potential PET-MAD, 3 runs (103 to 168 atoms): 663 to 827 s each on 16 vCPUs (AMD EPYC).", "r²SCAN relaxation in our DFT code, 2 runs (104 to 168 atoms): 79 to 107 s each on 16 vCPUs (AMD EPYC).", "r²SCAN single point in our DFT code (104 atoms): 256 s on 16 vCPUs (AMD EPYC).", "r²SCAN single point in our DFT code (168 atoms): 198 s on 16 vCPUs (AMD EPYC)."]}